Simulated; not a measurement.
{"formula": "Ca4Bi6O13", "space_group": "Amm2", "property": "orbital make-up of the electronic states", "method": {"name": "r²SCAN, with Löwdin's projections of the states", "program": "our DFT code", "known_error": "In our tests on 61 crystals, our DFT code and VASP agreed within 0.05 eV on a centre and 1 point on a share nine times in ten, but another choice of orbitals often changes a share by 10 to 60% of itself, and typically moves a centre by 0.1 eV, or by 0.3 for an early metal's d and 0.7 for a metal's p."}, "notes": ["Our DFT code projects the states on free atoms' orbitals, made orthogonal by Löwdin's method, and our own script averages over energy, so counts and shares are approximate.", "A shell's centre is the mean energy of the middle 80% of its filled states, over all its element's atoms, and its marks are the means around their 10% and 90% points. Its count includes its share of the bonds, so a formally empty shell has one too.", "What a shell has below the lowest energy that is counted, as in the 2s bands of N, O and F, is left out, so its count can be short.", "Energies are from the valence-band top, and states are counted down to −12 eV, or −17 for Bi 6s. A shell may have gaps between its marks, so its centre is a mean and needn't be a level. Weight in a distant band can pull a mark far out, and the centre too.", "The shares of the highest filled and the lowest empty state are means over any states that are degenerate with them. Those within 0.3 eV can differ, since a flatter band nearby can outweigh that state.", "The rest of the states lies in shells that aren't named, such as most elements' outer s, or in no orbital, as between the atoms. Most metals' empty p shells aren't projected on, so their neighbours' counts and shares take in part of that weight.", "The empty d shell of Ca is projected on for the shares, and not for the counts.", "The d shell of Ca is wide enough to take in part of the neighbours' states, so its weight in the filled states can be too high.", "These states are calculated without spin–orbit coupling, which would split Bi 6p.", "The remaining notes are on the crystal's structure and ground state.", "With spin–orbit coupling a gap in r²SCAN is usually too narrow, so it needn't be nearer the real one than the gap without."], "structure": {"cell": {"a": 7.229, "b": 17.473, "c": 5.935}, "sites": [["Ca", "8f", 0.2469, 0.2147, 0], ["Bi", "4c", 0.2723, 0, 0.0707], ["Bi", "4d", 0, 0.1118, 0.5495], ["Bi", "4e", 0.5, 0.1136, 0.558], ["O", "2a", 0, 0, 0.168], ["O", "4d", 0, 0.217, 0.7156], ["O", "4e", 0.5, 0.2203, 0.706], ["O", "8f", 0.2432, 0.1536, 0.3559], ["O", "8f", 0.267, 0.0895, 0.8401]], "relaxed_in": "r²SCAN", "starting_structure": "a calculated one from the Materials Project"}, "values": {"filled_shells": {"Bi 6s": {"electrons_per_atom": 1.6, "centre_eV": -8.27, "lower_mark_eV": -10.2, "upper_mark_eV": -1.1}, "Bi 6p": {"electrons_per_atom": 1.5, "centre_eV": -3.4, "lower_mark_eV": -5.2, "upper_mark_eV": -1.1}, "O 2p": {"electrons_per_atom": 5.1, "centre_eV": -2.23, "lower_mark_eV": -4.6, "upper_mark_eV": -0.8}}, "shares_within_0.3_eV_of_the_valence_band_top_percent": {"O 2p": 73, "Bi 6s": 15, "Bi 6p": 9, "Ca 3d": 2, "the rest": 2}, "shares_within_0.3_eV_of_the_conduction_band_bottom_percent": {"Bi 6p": 61, "O 2p": 17, "Bi 6s": 6, "Ca 3d": 1, "the rest": 15}, "shares_of_the_highest_filled_state_percent": {"O 2p": 80, "Bi 6s": 11, "Bi 6p": 5, "Ca 3d": 1, "the rest": 3}, "shares_of_the_lowest_empty_state_percent": {"Bi 6p": 62, "O 2p": 15, "Bi 6s": 6, "Ca 3d": 1, "the rest": 15}}, "ground_state": {"method": "r²SCAN", "program": "our DFT code", "energy_above_hull_meV_per_atom": 4, "magnetic_order": "none"}, "notes_on_the_results": {"notes": ["The remaining notes are on the crystal's structure and ground state.", "The crystal's relaxation began in space group Cm with 46 atoms in the primitive cell, and ended within 0.03 Å of the higher symmetry of space group Amm2.", "Without spin–orbit coupling, a wide gap in r²SCAN of an oxide of Bi is typically within about 10% of the measured edge of absorption."]}, "run_times": {"this_property": ["Our DFT code, r²SCAN single point with density of states, 2 runs (23 atoms, 100 k-points, 800-point k-mesh for the density of states): 1.7 to 2.1 min each on 16 vCPUs (AMD EPYC).", "Of these, the runs added for the analysis of the shells (methods run: r²SCAN) used 27 vCPU-minutes.", "Of these, the runs added for the analysis of the band edges (methods run: r²SCAN) used 33 vCPU-minutes.", "A calculation may also rest on runs that weren't added for it."]}}